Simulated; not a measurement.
{"formula": "AcOBr", "space_group": "P4/nmm", "property": "Bader charges", "method": {"name": "r²SCAN, with Bader's analysis of the density", "program": "our DFT code", "known_error": "In our tests on over 100 crystals, our DFT code's and VASP's mean charges of an element differed by 0.01 e in the median, and by about 0.3 e at most, in perchlorates, where our DFT code's match a calculation with all the electrons."}, "notes": ["A Bader charge is not an oxidation state: in a salt it's usually smaller, and in an alloy it also counts how the atoms share the space.", "Our own script averages the atoms' charges, and gives any maximum of the density on a bond between two like atoms of a non-metal or metalloid to those atoms.", "The values leave out spin–orbit coupling.", "The remaining notes are on the crystal's structure and ground state.", "The gap in r²SCAN is typically 20 to 30% too narrow, by our tests.", "With spin–orbit coupling a gap in r²SCAN is usually too narrow, so it needn't be nearer the real one than the gap without."], "structure": {"origin_choice": 2, "cell": {"a": 4.307, "c": 7.602}, "sites": [["Ac", "2c", 0.25, 0.25, 0.1642], ["O", "2a", 0.75, 0.25, 0], ["Br", "2c", 0.25, 0.25, 0.6363]], "relaxed_in": "r²SCAN", "starting_structure": "a measured one from the Crystallography Open Database"}, "values": {"mean_charges_e": {"Ac": 2.23, "O": -1.45, "Br": -0.79}, "mean_basin_volumes_Å3": {"Ac": 22.8, "O": 14.1, "Br": 33.6}}, "ground_state": {"method": "r²SCAN", "program": "our DFT code", "energy_above_hull_meV_per_atom": 0, "magnetic_order": "none"}, "run_times": {"this_property": ["Our DFT code, r²SCAN single point with Bader charges (6 atoms, 294 k-points): 10 s on 4 vCPUs (AMD EPYC)."]}}